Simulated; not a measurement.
{"formula": "Ru2Zn6Ge", "space_group": "C2/m", "property": "electric field gradients and quadrupole couplings", "method": {"name": "r²SCAN", "program": "dft", "known_error": "In our tests on 74 crystals, 83 quadrupole couplings of various elements lay typically 10% from the measured ones, and within 25% four times in five, though small ones can be far off."}, "notes": ["The gradients are for atoms at rest. Vzz is the tensor's principal value of largest size. A coupling is the size of eQVzz/h, for the isotope's tabulated quadrupole moment Q (Stone, IAEA, INDC(NDS)-0833, 2021). A site's number counts its element's sites in the structure's order."], "caution": "Some of these results are doubtful; see the notes after them.", "values": {"sites": {"Ru": {"Vzz_1e21_V_per_m2": 4.81, "asymmetry": 0.91, "isotope": "101Ru", "quadrupole_coupling_size_MHz": 53.5, "highest_NQR_line_MHz": 14.4}, "Zn1": {"Vzz_1e21_V_per_m2": -1.88, "asymmetry": 0.74, "Vzz_axis": "along b", "isotope": "67Zn", "quadrupole_coupling_size_MHz": 5.55, "highest_NQR_line_MHz": 1.53}, "Zn2": {"Vzz_1e21_V_per_m2": -2.47, "asymmetry": 0.92, "Vzz_axis": "towards a neighbouring Ge", "isotope": "67Zn", "quadrupole_coupling_size_MHz": 7.29, "highest_NQR_line_MHz": 1.95}, "Zn3": {"Vzz_1e21_V_per_m2": -4.04, "asymmetry": 0.78, "Vzz_axis": "along a", "isotope": "67Zn", "quadrupole_coupling_size_MHz": 11.9, "highest_NQR_line_MHz": 3.27}, "Ge": {"Vzz_1e21_V_per_m2": 21.0, "asymmetry": 0.43, "isotope": "73Ge", "quadrupole_coupling_size_MHz": 99.6, "highest_NQR_line_MHz": 16.4}}}, "structure": {"cell": {"a": 12.128, "b": 3.743, "c": 5.847, "beta": 110.28}, "sites": [["Ru", "4i", 0.4529, 0, 0.7172], ["Zn", "4i", 0.1056, 0, 0.6449], ["Zn", "4i", 0.2293, 0, 0.3456], ["Zn", "4i", 0.3237, 0, -0.0006], ["Ge", "2a", 0, 0, 0]], "relaxed_in": "r²SCAN", "starting_structure": "a calculated one from the Alexandria database"}, "ground_state": {"method": "r²SCAN", "program": "dft", "energy_above_hull_meV_per_atom": 97, "magnetic_order": "none"}, "notes_on_the_results": {"notes": ["At Ru and Ge, a coarser mesh of k-points may change the gradient by up to a quarter, or by 0.04 × 10²¹ V/m² where it is small.", "Where the asymmetry is near 1, Vzz's sign and axis say little."]}, "run_times": {"this_property": ["r²SCAN single point with electric field gradients, 2 runs (9 atoms): 27 s (1,620 k-points) and 33 s (3,430 k-points) on 16 vCPUs (AMD EPYC)."]}}